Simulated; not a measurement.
{"formula": "NbNi14Sb", "space_group": "P4/mmm", "property": "magnetic ground state among collinear orders", "method": {"name": "r²SCAN", "program": "dft", "known_error": "On metals of V to Ni other than oxides and halides in our tests, it told rightly whether a magnet has a net moment or is an antiferromagnet in 82 of 96, made strong magnets' net moments 14% too large on average, and gave moments to 13 of 22 that have no magnetic order. Its competing phases and elements may have used any of our builds. Put on one zero, their energies agreed within 0.13 meV per atom in nine of ten, but about one magnetic run in fifty ended in another state."}, "notes": ["The moments are spins alone, and a site's is that within a sphere whose radius is about 0.4 of its atom's shortest bond.", "A label such as Ni1 counts that element's sites, in the structure's order.", "The values with spin–orbit coupling rest on a further run, with no atom moved and the spins started along c. All the others leave it out.", "Plain r²SCAN's moments in the antiferromagnetic metals that we tested were about right where the measured ones are large, but 1 to 2 μB too high where those are about 2 μB or less. Plain r²SCAN also gives moments, small or large, to many metals that have no magnetic order."], "caution": "Some of these results are doubtful; see the notes after them.", "structure": {"cell": {"a": 5.075, "c": 7.098}, "sites": [["Nb", "1a", 0, 0, 0], ["Ni", "1b", 0, 0, 0.5], ["Ni", "1d", 0.5, 0.5, 0.5], ["Ni", "2e", 0, 0.5, 0.5], ["Ni", "2f", 0, 0.5, 0], ["Ni", "8r", 0.2477, 0.2477, 0.2626], ["Sb", "1c", 0.5, 0.5, 0]], "relaxed_in": "r²SCAN", "starting_structure": "a calculated one from the Alexandria database"}, "values": {"magnetic_order": "antiferromagnetic", "kind_of_order_is_decided_in_this_method": false, "net_moment_μB_per_formula_unit": 0.0, "site_moments_μB": {"Ni1": [0.89, -0.89], "Ni2": [0.84, -0.84], "Ni3": [0.82, -0.82], "Ni5": [0.47, -0.47]}, "with_spin_orbit": {"sizes_of_spin_moments_μB": {"Ni": {"from": 0.0, "to": 0.87}}}, "without_it_on_the_same_k_points": {"sizes_of_spin_moments_μB": {"Ni": {"from": 0.0, "to": 0.88}}}, "list_of_orders": [{"order": "the ground state's order (spins opposed in all of the Ni5–Ni5 pairs at 3.72 Å)", "energy_meV_per_magnetic_atom": -0.8}, {"order": "parallel spins", "energy_meV_per_magnetic_atom": 0}, {"order": "no moments", "energy_meV_per_magnetic_atom": 37}]}, "ground_state": {"method": "r²SCAN", "program": "dft", "energy_above_hull_meV_per_atom": 60}, "notes_on_the_results": {"notes": ["By their coarse meshes of k-points, the list's energies can be several meV off.", "The magnetic order is undecided, since the lowest states are too close to rank with confidence. One of them has a net moment of 5.9 μB per formula unit, and the values are for another. Spins are parallel out to 3.62 Å, and opposed in all of the Ni5–Ni5 pairs at 3.73 Å and in none at 4.20 Å. The spins form (001) layers 1.7 to 3.7 Å apart, three up and three down.", "This is the lowest state found from 11 collinear starts. The list's distances and energies, per magnetic atom, are from rougher runs with fewer k-points, on the structure relaxed from parallel spins. With the two compared states relaxed and with the full k-points, this state lies 1.3 meV per magnetic atom below parallel spins. The atoms that count as magnetic here are 6/7 of the Ni."]}}